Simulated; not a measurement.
{"formula": "Sc2MgPt4In", "space_group": "P4/mmm", "property": "plasma frequency and Fermi velocity", "method": {"name": "r²SCAN", "program": "The DFT code and BoltzTraP2 26.3.1", "known_error": "In our tests on 28 metals, its plasma frequencies missed the measured ones by 13% in the median and were mostly too high, most of all in the magnets Fe and FeSn, at 1.7 and 2.6 times the measured."}, "notes": ["BoltzTraP2 interpolated the bands from 913 irreducible k-points. The sums over the Fermi surface are at 300 K, without spin–orbit coupling. The plasma frequency is Drude's, unscreened. All electrons are taken to have one mean free path λ, which isn't calculated. Correlations that make electrons heavier are left out."], "values": {"plasma_frequency_eV": 6.25, "rms_fermi_velocity_1e5_m_per_s": 7.43, "resistivity_times_mean_free_path_1e-16_ohm_m2": 9.72, "lowest_plasma_frequency_eV": 5.71, "highest_plasma_frequency_eV": 6.5, "resistivity_times_mean_free_path_along_best_axis_1e-16_ohm_m2": 9.6, "resistivity_times_mean_free_path_along_worst_axis_1e-16_ohm_m2": 9.99}, "structure": {"cell": {"a": 4.667, "c": 6.281}, "sites": [["Sc", "1a", 0, 0, 0], ["Sc", "1d", 0.5, 0.5, 0.5], ["Mg", "1b", 0, 0, 0.5], ["Pt", "4i", 0, 0.5, 0.2565], ["In", "1c", 0.5, 0.5, 0]], "relaxed_in": "r²SCAN", "starting_structure": "a calculated one from the Open Quantum Materials Database"}, "ground_state": {"method": "r²SCAN", "program": "dft", "energy_above_hull_meV_per_atom": 13, "magnetic_order": "none"}, "notes_on_the_results": {"notes": ["The plasma frequency is 6.50 eV in the ab plane and 5.71 along c, with a root mean square of 6.25. On their own k-mesh, these sums have 0.46 states per eV and atom at the Fermi level.", "The resistivity times λ is 9.60 × 10⁻¹⁶ Ω m² in the ab plane and 9.99 along c, with a harmonic mean of 9.72."]}, "run_times": {"this_property": ["r²SCAN single point with band energies, 2 runs (8 atoms, 360 k-points): 18 s (bands at 60 k-points) and 22 s (bands at 144 k-points) on 4 vCPUs (AMD EPYC).", "r²SCAN single point with band energies, 5 runs (8 atoms, 360 k-points): from 7 s (bands at 320 k-points) to 15 s (bands at 913 k-points) on 16 vCPUs (AMD EPYC), summing to 53 s.", "BoltzTraP2, band interpolation and Boltzmann transport, 4 runs (8 atoms): from 11 s (7 bands, 356 irreducible k-points) to 21 s (7 bands, 913 irreducible k-points) on 4 vCPUs (AMD EPYC), summing to 57 s.", "Together these used 21 vCPU-minutes."]}}